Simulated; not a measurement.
{"formula": "Cu5Si2", "space_group": "Cmcm", "property": "plasma frequency and Fermi velocity", "method": {"name": "r²SCAN", "program": "The DFT code and BoltzTraP2 26.3.1", "known_error": "In our tests on 28 metals, its plasma frequencies missed the measured ones by 13% in the median and were mostly too high, most of all in the magnets Fe and FeSn, at 1.7 and 2.6 times the measured."}, "notes": ["BoltzTraP2 interpolated the bands from 1448 irreducible k-points. The sums over the Fermi surface are at 300 K, without spin–orbit coupling. The plasma frequency is Drude's, unscreened. All electrons are taken to have one mean free path λ, which isn't calculated. Correlations that make electrons heavier are left out."], "values": {"plasma_frequency_eV": 7.45, "rms_fermi_velocity_1e5_m_per_s": 9.07, "resistivity_times_mean_free_path_1e-16_ohm_m2": 8.37, "lowest_plasma_frequency_eV": 5.77, "highest_plasma_frequency_eV": 8.35, "resistivity_times_mean_free_path_along_best_axis_1e-16_ohm_m2": 6.67, "resistivity_times_mean_free_path_along_worst_axis_1e-16_ohm_m2": 14.0}, "structure": {"cell": {"a": 3.613, "b": 26.936, "c": 3.593}, "sites": [["Cu", "4c", 0, 0.034, 0.25], ["Cu", "4c", 0, 0.2499, 0.25], ["Cu", "4c", 0, 0.466, 0.25], ["Cu", "4c", 0, 0.6013, 0.25], ["Cu", "4c", 0, 0.818, 0.25], ["Si", "4c", 0, 0.6874, 0.25], ["Si", "4c", 0, 0.9049, 0.25]], "relaxed_in": "r²SCAN", "starting_structure": "a calculated one from the Alexandria database"}, "ground_state": {"method": "r²SCAN", "program": "dft", "energy_above_hull_meV_per_atom": 117, "magnetic_order": "none"}, "notes_on_the_results": {"notes": ["The plasma frequency is 8.35 eV along c, 7.97 along a and 5.77 along b, with a root mean square of 7.45. On their own k-mesh, these sums have 0.32 states per eV and atom at the Fermi level.", "The resistivity times λ is 6.67 × 10⁻¹⁶ Ω m² along c, 7.31 along a and 14.0 along b, with a harmonic mean of 8.37."]}, "run_times": {"this_property": ["r²SCAN single point with band energies, 9 runs (14 atoms, 256 k-points): from 8 s (bands at 96 k-points) to 33 s (bands at 546 k-points) on 16 vCPUs (AMD EPYC), summing to 4.0 min.", "BoltzTraP2, band interpolation and Boltzmann transport, 4 runs (14 atoms, 9 bands): from 13 s (96 irreducible k-points) to 23 s (1,448 irreducible k-points) on 4 vCPUs (Intel Xeon), summing to 67 s.", "Together these used 68 vCPU-minutes."]}}